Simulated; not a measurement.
{"formula": "Hf2TaAu", "space_group": "P4/mmm", "property": "optical response and colour of a metal", "method": {"name": "r²SCAN", "program": "dft", "known_error": "In our tests on 21 metals, its reflectance near 633 nm missed the measured one by 4 percentage points in the median, but by 19 to 28 in copper, TiN and AuAl₂, and in an earlier test by 38 in VN."}, "notes": ["The spectrum is that of independent particles, without local fields or spin–orbit coupling. The free electrons' damping isn't calculated, but taken as 0.1 eV. The transitions between bands are smeared by 0.1 eV, and their lifetimes, which would smooth peaks and dips, are left out.", "A reflectance is a flat surface's at normal incidence, and the colour is that of its mirror reflection in daylight. They and ε are means over polarisations. The film is free-standing and has that mean ε, and the sunlight is AM1.5G. The sphere is far smaller than the wavelength, and a value for a range is a mean over photon energy.", "r²SCAN puts the filled d bands of Au too high, so any transitions from them begin too low, in a true metal by some tenths of an eV.", "The lowest plasmon is taken as the first energy at which ε₁ rises through zero with an ε₂ under 2, or under 5 if that zero is sharp. The strongest peak of energy loss can lie far higher. Over 8 eV ε₁ often grazes zero, so the plasmon can be many eV wide, and another zero could have counted. Its energy hasn't been tested against measurement."], "structure": {"cell": {"a": 3.31, "c": 7.174}, "sites": [["Hf", "2g", 0, 0, 0.2478], ["Ta", "1c", 0.5, 0.5, 0], ["Au", "1d", 0.5, 0.5, 0.5]], "relaxed_in": "r²SCAN", "starting_structure": "a calculated one from the Alexandria database"}, "values": {"unscreened_plasma_energy_of_free_electrons_eV": 4.88, "least_unscreened_plasma_energy_over_polarisations_eV": 3.56, "polarisation_of_plasmon_and_onset": "across c", "lowest_plasmon_eV": 17.97, "interband_onset_eV": null, "reflectance_percent": {"450 nm": 49, "550 nm": 54, "633 nm": 56, "650 nm": 58}, "permittivity_at_633_nm": {"ε1": -3.5, "ε2": 18}, "interband_ε2": {"0.5 eV": 60, "0.75 eV": 38, "1 eV": 38, "1.25 eV": 36, "1.5 eV": 28, "2 eV": 17, "3 eV": 12, "5 eV": 10}, "plasmonic_quality_−ε1/ε2_at_633_nm": 0.2, "colour_CIELAB": {"L*": 78, "a*": 0, "b*": 5, "C*": 5}, "sunlight_absorbed_by_an_opaque_piece_percent": 39, "daylight_through_a_10_nm_film_percent": 26, "width_of_hyperbolic_range_eV": 0.0, "absorption_of_a_small_sphere_in_water_um2_per_um3": {"400 to 700 nm": 18, "700 to 1350 nm": 4.5}, "mean_interband_ε2_from_800_to_2500_nm": 38}, "ground_state": {"method": "r²SCAN", "program": "dft", "energy_above_hull_meV_per_atom": 95, "magnetic_order": "none"}, "notes_on_the_results": {"notes": ["The free electrons' plasma energy is 4.88 eV (5.4 across c and 3.6 along c). The plasmon is given for light polarised across c, where the crystal conducts best. That polarisation's ε₁ first rises through zero at 3.46 eV, but with an ε₂ of 9.5 that is too damped to count as a plasmon. The lowest zero that is sharp, or has little loss, is the plasmon at 17.97 eV.", "For light polarised across c, the ε₂ of the transitions between bands is already over 1 at 0.3 eV, the lowest energy that is looked at, so no onset is given. A clear window, in which it stays under 1 just above the plasmon, is looked for only where the plasmon lies under 5 eV.", "At 633 nm, by axis, ε is −5.4 + 16i across c and 0.33 + 21i along c. Depending on the polarisation, it reflects 58% across c and 54% along c, a contrast of 4 points.", "The absorption of a small sphere of it in water has no strong, clear peak between 0.5 and 5 eV, but rises to 46 μm² per μm³ by 5 eV. The sphere's plasmon needs ε₁ near −3.5 and a small ε₂.", "From 2.18 eV to 3.46 eV, ε₁ is negative for one polarisation and positive for another, and that is the widest of several such stretches. But to count as hyperbolic it has to be larger in size than ε₂ in both, and no such range is 0.05 eV wide. Within that stretch it comes nearest at 2.82 eV, where ε is −2.4 + 11i across c and 3.1 + 14i along c."]}, "run_times": {"this_property": ["r²SCAN single point with independent-particle optics (4 atoms, 726 k-points, 363-point k-mesh for the optics, 83 bands, k·p interpolation between the k-points): 28 s on 4 vCPUs (AMD EPYC)."]}}